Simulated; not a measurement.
{"conductor": "Rh (fcc)", "grain_boundary": "asymmetric 40.5° boundary (5 -14 3)/(-5 -13 6) (Σ23)", "series": ["Asymmetric high-angle grain boundaries in Rh (fcc)", "The asymmetric 40.5° boundary (5 -14 3)/(-5 -13 6) (Σ23) in cubic conductors"], "method_of_the_energies": "Plane-wave PAW DFT in our DFT code, at 0 K, without vibrations or spin–orbit coupling. The periodic cell has 239 atoms, and two boundaries about 15 Å apart, which an inversion makes alike. r²SCAN relaxed its atoms (to 0.015 eV/Å, on a coarser mesh, and without the program's test for saddles) and its third vector. The energies are single points on a mesh of 20 k-points in the whole zone, in a single layer along the normal, with a Gaussian smearing of 0.15 eV extrapolated to none, and with the search for lower electronic states on. Those in PBEsol and RPBE are on r²SCAN's structures, scaled evenly to each method's own bulk volume. The plane waves fade out smoothly around 450 eV in r²SCAN, 450 eV in PBEsol and 450 eV in RPBE. The boundary's energy is the excess over the perfect crystal, on the same k-points in the plane, so that much of their error cancels.", "method_of_the_resistance": "Landauer transmission at zero bias between two semi-infinite perfect crystals, from plane-wave PAW DFT in our DFT code, in r²SCAN, PBEsol and LAK (the meta-GGA of Lebeda, Aschebrock and Kümmel), all on one structure. The junction's potential comes from a slab of 360 atoms, with about 15 Å or more of each crystal, k-points that span 38 Å or more, a Gaussian smearing of 0.1 eV and no search for lower electronic states. Each crystal's potential comes from a bulk run of its own. The plane waves fade out smoothly around 450 eV in r²SCAN, 360 eV in PBEsol and 570 eV in LAK. The conductance per area, G, is averaged over the electrons' energies at 300 K, with the atoms at rest, and is summed over 52 inequivalent k-points in r²SCAN, on a fixed mesh of 10×10. With G₁ and G₂ the perfect crystals' ballistic conductances, the specific resistance is 1/G − (1/G₁ + 1/G₂)/2, a formula that takes the arriving electrons' directions to be randomised. 1 fΩ m² is 10⁻¹⁵ Ω m². The junction is one boundary of the periodic cell, cut midway to the next on each side, and not relaxed again. The program's second, refined self-consistent run was left out.", "structure_found_by": "Learned potentials only proposed the structures. 2 independent searches, and one more from their best, made 1,576 trials on the learned NEP89 and PET-MAD-XS, many with annealing, that varied the grains' slide and the boundary's number of atoms. The learned PET-MAD ranked the best. r²SCAN relaxed 5 candidates, and this is the lowest that ended soundly, as the relaxation's mesh ranked them. No larger repeat was tried, and the search kept the boundary to a layer about 10 Å thick.", "tests": "These tests began from our usual meshes, which have a single layer of k-points along the normal. We tested one randomly drawn high-angle boundary in each of nine conductors, in r²SCAN. Grains about 1.7 times as thick changed the energy by at most 3%. Outside MoSi2, they changed the resistance by 4% in Cu and by under 2% in the rest. In six, 18 Å of each crystal in place of 11, and a finer sum over k-points, each changed the resistance by under 1%. MoSi2's changed by 7% with a longer slab and by 2% with a finer sum. Searches twice as long, from other seeds, changed the energy by at most 1.9% for eight boundaries in elemental metals and eight in compounds, but two of their resistances by 5 and 9%. For one boundary each in CoAl, RhAl, IrAl, NiSi and NiSi2, 22 Å of each crystal in place of 15 changed the resistance by at most 0.4%, though a crystal's potential had strayed by up to 0.5 eV. On 15 ordered grain boundaries in 11 conductors, 25 Å of each crystal in the slab changed the resistance by at most 0.5%. As a second code, SIESTA with TBtrans repeated 21 of our smaller general boundaries and faults in PBEsol, on the same structures and by the same formula. Of those, 9 had guests, and all were drawn at random. Our DFT code's whole resistance differed from SIESTA's by a median 0.9%, and by at most 19%.", "lab_check": "This method missed its lab check. As a share of what measured polycrystals show for each boundary crossed, which is itself uncertain by up to twofold, the median resistance of three to five clean general boundaries was about 110% in Al, 30% in Cu and 30% in Ni. Against less certain measurements it was about 110% in Ag, 50% in Au and 90% in Mo. In Zn the search gave too few boundaries to compare. Earlier studies by this method missed too, as real boundaries in bulk metals resisted more than the calculated ones. These energies haven't been compared with measurements.", "geometry": {"chosen": "At random, from the boundaries with unlike planes on the two sides that fit a small periodic cell, are turned by over 15° and lie over 10° from a symmetric one, leaving out those near Σ3 to Σ11. It stands for a general boundary, but isn't a draw from a real film's.", "lower grain": {"plane": "(5 -14 3)", "along_x": "[-5 -2 -1]"}, "upper grain": {"plane": "(-5 -13 6)", "along_x": "[-5 1 -2]"}, "disorientation_deg": 40.5, "that_smallest_equivalent_rotation's_axis_from_the_boundary's_normal_deg": 90, "sigma": 23, "largest_strain_of_either_grain_in_the_plane_percent": 0.0, "r²SCAN_lattice_constants_A": [3.801, 3.801, 3.801]}, "energy_J_m2": {"r²SCAN": 1.68, "PBEsol": 1.87, "RPBE": 1.52}, "resistance": {"r²SCAN": {"specific_resistance_fOhm_m2": 0.423, "conductance_per_fOhm_m2": 1.178, "perfect_crystal's_ballistic_conductance_per_fOhm_m2": {"lower grain": 2.36, "upper grain": 2.33}, "percent_of_channels_reflected": {"lower grain": 50.1, "upper grain": 49.5}, "percent_that_must_reflect_for_want_of_a_channel_at_the_same_wavevector_of_this_cell": {"lower grain": 3.0, "upper grain": 2.0}, "change_in_the_resistance_on_every_other_k_point_percent": -0.6}, "PBEsol": {"specific_resistance_fOhm_m2": 0.431, "conductance_per_fOhm_m2": 1.164, "perfect_crystal's_ballistic_conductance_per_fOhm_m2": {"lower grain": 2.35, "upper grain": 2.32}, "percent_of_channels_reflected": {"lower grain": 50.5, "upper grain": 49.9}, "percent_that_must_reflect_for_want_of_a_channel_at_the_same_wavevector_of_this_cell": {"lower grain": 3.0, "upper grain": 2.0}, "change_in_the_resistance_on_every_other_k_point_percent": -0.4}, "LAK": {"specific_resistance_fOhm_m2": 0.411, "conductance_per_fOhm_m2": 1.199, "perfect_crystal's_ballistic_conductance_per_fOhm_m2": {"lower grain": 2.38, "upper grain": 2.35}, "percent_of_channels_reflected": {"lower grain": 49.6, "upper grain": 49.0}, "percent_that_must_reflect_for_want_of_a_channel_at_the_same_wavevector_of_this_cell": {"lower grain": 3.0, "upper grain": 2.0}, "change_in_the_resistance_on_every_other_k_point_percent": -0.6}}, "its_range_across_methods_as_percent_of_their_mean": 4.8, "resistivity_that_one_such_boundary_across_a_line_every_10_nm_would_add_uOhm_cm": {"r²SCAN": 4.23, "PBEsol": 4.31, "LAK": 4.11}, "resistance_over_that_of_a_wall_that_scatters_every_electron_at_random": {"r²SCAN": 0.99, "PBEsol": 1.0, "LAK": 0.97}, "copper_by_the_same_methods": {"of": "the same boundary", "specific_resistance_fOhm_m2": {"r²SCAN": 0.198, "PBEsol": 0.197, "LAK": 0.201}, "this_one's_over_that": {"r²SCAN": 2.1, "PBEsol": 2.2, "LAK": 2.0}}, "another_form_of_this_boundary": {"about": "In r²SCAN, the next form, as the relaxation's mesh ranked them.", "energy_J_m2": 1.7, "specific_resistance_fOhm_m2": 0.418}, "the_boundary": {"about": "In r²SCAN, against the perfect crystal with as many atoms. An atom is disturbed if its dozen or so nearest neighbours lie, as a root mean square, over 0.27 Å from their places on either side.", "repeat's_area_A2": 109.5, "excess_volume_A3_per_A2": 0.36, "disturbed_atoms_per_nm2": 35.6, "thickness_of_their_layer_A": 5.8, "change_in_pairs_within_3.24_A_per_nm2": {"Rh–Rh": -22.8}, "shortest_distances_A": {"Rh–Rh": {"here": 2.33, "in_the_bulk": 2.69}}, "roomiest_hole's_distance_to_its_atoms_A": {"here": 2.18, "in_the_bulk": 1.9}}, "structure": {"repeat_in_the_plane_A": [[10.4084, 0.0, 0.0], [-3.4695, 10.5234, 0.0]], "lower_crystal": {"fills_the_heights_below_A": 0.0, "vectors_A": [[10.4084, 0.0, 0.0], [-3.4695, 10.5234, 0.0], [4.5103, 1.1438, 0.1253]], "atoms_A": [["Rh", 1.214, 4.69, -0.063]]}, "atoms_between_A": [["Rh", 5.721, 5.836, 0.07], ["Rh", -0.172, 6.988, 0.201], ["Rh", 4.335, 8.124, 0.319], ["Rh", -1.558, 9.267, 0.426], ["Rh", 2.952, 10.402, 0.585], ["Rh", 0.514, 1.03, 0.685], ["Rh", 5.032, 2.154, 0.818], ["Rh", -0.862, 3.315, 0.95], ["Rh", 3.639, 4.457, 1.039], ["Rh", 8.16, 5.596, 1.185], ["Rh", 2.256, 6.762, 1.332], ["Rh", 6.763, 7.896, 1.423], ["Rh", 0.869, 9.05, 1.575], ["Rh", 5.375, 10.175, 1.714], ["Rh", 2.94, 0.786, 1.824], ["Rh", 7.467, 1.947, 1.944], ["Rh", 1.555, 3.073, 2.08], ["Rh", 6.079, 4.215, 2.16], ["Rh", 0.199, 5.39, 2.287], ["Rh", 4.677, 6.525, 2.439], ["Rh", -1.208, 7.689, 2.556], ["Rh", 3.309, 8.819, 2.738], ["Rh", -2.609, 9.952, 2.806], ["Rh", 5.375, 0.58, 2.966], ["Rh", -0.528, 1.706, 3.101], ["Rh", 3.986, 2.85, 3.153], ["Rh", 8.504, 3.996, 3.311], ["Rh", 2.637, 5.144, 3.421], ["Rh", 7.118, 6.296, 3.512], ["Rh", 1.235, 7.495, 3.717], ["Rh", 5.747, 8.584, 3.813], ["Rh", -0.174, 9.73, 4.003], ["Rh", 7.802, 0.402, 4.11], ["Rh", 1.893, 1.448, 4.208], ["Rh", 6.418, 2.64, 4.349], ["Rh", 0.493, 3.752, 4.436], ["Rh", 5.062, 4.863, 4.486], ["Rh", -0.854, 6.051, 4.605], ["Rh", 3.626, 7.172, 4.925], ["Rh", -2.27, 8.358, 4.927], ["Rh", 2.272, 9.561, 5.138], ["Rh", 10.192, 0.114, 5.27], ["Rh", 4.355, 1.362, 5.308], ["Rh", 2.881, 3.467, 5.538], ["Rh", 8.806, 2.452, 5.546], ["Rh", 1.495, 5.789, 5.624], ["Rh", 7.477, 4.714, 5.635], ["Rh", 6.059, 6.873, 5.883], ["Rh", 4.658, 9.33, 6.09], ["Rh", 0.305, 8.215, 6.22], ["Rh", -1.342, 10.366, 6.39], ["Rh", 0.805, 2.231, 6.516], ["Rh", 6.847, 1.162, 6.671], ["Rh", 4.192, 5.082, 6.809], ["Rh", -1.76, 6.789, 6.818], ["Rh", -0.451, 4.492, 6.984], ["Rh", 4.563, 0.003, 7.343], ["Rh", 6.966, 8.697, 7.399], ["Rh", 4.231, 7.414, 7.696], ["Rh", 1.856, 6.248, 7.878], ["Rh", 4.992, 2.756, 7.914], ["Rh", 7.462, 3.807, 7.914], ["Rh", 2.621, 1.637, 8.221], ["Rh", 0.166, 0.52, 8.329], ["Rh", 4.66, 9.945, 8.496], ["Rh", 2.218, 8.701, 8.631], ["Rh", -0.248, 7.562, 8.72], ["Rh", 7.72, 6.411, 8.974], ["Rh", 5.414, 5.263, 8.98], ["Rh", 2.942, 4.144, 9.023], ["Rh", 0.475, 3.073, 9.051], ["Rh", 8.49, 1.873, 9.26], ["Rh", 6.035, 0.718, 9.383], ["Rh", 0.102, 10.056, 9.61], ["Rh", -2.275, 8.964, 9.705], ["Rh", 5.703, 7.816, 9.843], ["Rh", 3.292, 6.641, 10.01], ["Rh", 0.82, 5.509, 10.082], ["Rh", 8.823, 4.372, 10.132], ["Rh", 6.395, 3.212, 10.275], ["Rh", 3.972, 2.085, 10.406], ["Rh", 1.528, 0.955, 10.567], ["Rh", 6.044, 10.337, 10.693], ["Rh", 3.625, 9.174, 10.827], ["Rh", 1.186, 8.026, 10.982], ["Rh", -1.249, 6.882, 11.115], ["Rh", 6.724, 5.728, 11.262], ["Rh", 4.315, 4.58, 11.337], ["Rh", 1.862, 3.463, 11.403], ["Rh", -0.553, 2.321, 11.523], ["Rh", 7.423, 1.17, 11.668], ["Rh", 5.0, 0.023, 11.821], ["Rh", -0.903, 9.4, 11.98], ["Rh", 7.086, 8.259, 12.091], ["Rh", 4.659, 7.118, 12.232], ["Rh", 2.22, 5.958, 12.344], ["Rh", -0.21, 4.816, 12.447], ["Rh", 7.772, 3.675, 12.548], ["Rh", 5.346, 2.531, 12.693], ["Rh", 2.917, 1.399, 12.795], ["Rh", 0.492, 0.254, 12.941], ["Rh", 5.002, 9.636, 13.074], ["Rh", 2.577, 8.489, 13.219], ["Rh", 0.143, 7.346, 13.329], ["Rh", 8.13, 6.194, 13.481], ["Rh", 5.681, 5.046, 13.592], ["Rh", 3.257, 3.901, 13.688], ["Rh", 0.833, 2.768, 13.801], ["Rh", 8.825, 1.626, 13.93], ["Rh", 6.388, 0.483, 14.051], ["Rh", 0.49, 9.86, 14.213], ["Rh", -1.942, 8.718, 14.359], ["Rh", 6.045, 7.575, 14.466], ["Rh", 3.606, 6.428, 14.58], ["Rh", 1.182, 5.284, 14.71], ["Rh", -1.246, 4.138, 14.824], ["Rh", 6.74, 2.998, 14.933], ["Rh", 4.306, 1.852, 15.067], ["Rh", 1.878, 0.713, 15.195], ["Rh", 6.388, 10.089, 15.33]], "upper_crystal": {"fills_the_heights_above_A": 15.393, "vectors_A": [[10.4084, 0.0, 0.0], [-3.4695, 10.5234, 0.0], [-2.4286, -1.1438, 0.1253]], "atoms_A": [["Rh", -0.551, -0.435, 15.33]]}}, "run_times": ["r²SCAN relaxation of the bulk, in our DFT code (1 atoms): 8 s on 16 vCPUs (AMD EPYC).", "search for the boundary's low forms, on the learned potentials NEP89, PET-MAD-XS and PET-MAD, 3 runs: 2,071 to 2,106 s each on 32 vCPUs (AMD EPYC).", "r²SCAN relaxation of a form of the boundary, in our DFT code, 5 runs (238 to 239 atoms): 14 to 32 s each on one H200.", "r²SCAN single points of the grains' perfect crystals, in our DFT code, 2 runs (1 atoms): 7 to 17 s each on one H200.", "r²SCAN single point of the bicrystal, in our DFT code, 2 runs (238 to 239 atoms): 75 to 79 s each on one H200.", "PBEsol relaxation of the bulk, in our DFT code (1 atoms): 6 s on 16 vCPUs (AMD EPYC).", "PBEsol single point of the bicrystal, in our DFT code (239 atoms): 53 s on one H200.", "PBEsol single points of the grains' perfect crystals, in our DFT code (1 atoms): 11 s on one H200.", "RPBE relaxation of the bulk, in our DFT code (1 atoms): 6 s on 16 vCPUs (AMD EPYC).", "RPBE single point of the bicrystal, in our DFT code (239 atoms): 59 s on one H200.", "RPBE single points of the grains' perfect crystals, in our DFT code (1 atoms): 14 s on one H200.", "r²SCAN transmission in our DFT code, 2 runs (360 atoms): 316 to 327 s each on one H200.", "PBEsol transmission in our DFT code (360 atoms): 276 s on one H200.", "LAK transmission in our DFT code (360 atoms): 410 s on one H200."]}